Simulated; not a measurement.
{"formula": "LiMnO4·3H2O", "space_group": "P6_3mc", "property": "band gap", "method": {"name": "HSE06, without phonons or spin–orbit coupling, but for the values that name the coupling", "program": "dft", "known_error": "In our tests on eight compounds of Cr, Fe, Co or Ni without moments, HSE06's gap was always wider than the measured one, by 0.5 to 2.3 eV, about as much as it lay above plain r²SCAN's."}, "notes": ["Coordinates of k are in the reciprocal axes of the conventional cell."], "structure": {"cell": {"a": 7.6, "c": 5.236}, "sites": [["Li", "2a", 0, 0, 0], ["Mn", "2b", "1/3", "2/3", 0.2407], ["O", "2b", "1/3", "2/3", 0.9378], ["O", "6c", 0.1233, 0.8767, 0.7491], ["O", "6c", 0.4481, 0.5519, 0.3411], ["H", "12d", 0.0663, 0.3357, 0.763]], "relaxed_in": "r²SCAN+rVV10", "starting_structure": "a calculated one from the Materials Project"}, "values": {"band_gap_eV": 3.46, "gap_type": "direct", "valence_top_at": "Γ", "conduction_bottom_at": "Γ", "least_direct_gap_eV": 3.46, "band_gap_with_spin_orbit_eV": 3.45}, "ground_state": {"method": "r²SCAN+rVV10", "program": "dft", "energy_above_hull_meV_per_atom": 46, "band_gap_eV": 2.38, "magnetic_order": "none"}, "notes_on_the_results": {"notes": ["The conduction bands are as low at a point near k = (0, 0, 0.29), to within 0.01 eV.", "The gap with spin–orbit coupling is HSE06's, less the 0.01 eV that the coupling takes from the gap in r²SCAN on this structure."]}, "run_times": {"this_property": ["HSE06 single point with band energies (30 atoms, 45 k-points, bands at 6 k-points): 41 s on 16 vCPUs (AMD EPYC).", "r²SCAN single point, 2 runs (30 atoms): 12 s (45 k-points) and 18 s (175 k-points) on 4 vCPUs (AMD EPYC).", "r²SCAN single point with band energies (30 atoms, 45 k-points, bands at 37 k-points): 7 s on 16 vCPUs (AMD EPYC).", "r²SCAN single point with band energies (30 atoms, 45 k-points, bands at 12 k-points): 28 s on 4 vCPUs (AMD EPYC).", "r²SCAN+SOC single point with band energies (30 atoms, 45 k-points, with a search for the band edges over many further k-points): 31 s on 16 vCPUs (AMD EPYC).", "Together these used 25 vCPU-minutes.", "Of these, the runs added for a study of the band edges with spin–orbit coupling (methods run: r²SCAN, r²SCAN+SOC) used 14 vCPU-minutes.", "A calculation may also rest on runs that weren't added for it."]}}